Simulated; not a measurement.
{"formula": "Tl2USb2S6", "space_group": "P-1", "property": "altermagnetism and spin splitting", "method": {"name": "r²SCAN+rVV10", "program": "dft", "known_error": "Its classing of a given order agreed with a second analysis for all 137 antiferromagnets in our tests, so it is as sure as the calculated order and structure."}, "notes": ["These values belong to the calculated collinear order, which may well not be the real one, and another order would have others.", "In the calculated order, spins are opposed in all of the U–U pairs at 7.09 Å and in none at 7.12 Å. The real crystal's pattern can be another.", "The values leave out spin–orbit coupling.", "The remaining notes are on the crystal's structure and ground state.", "A partly filled 5f shell has several states in r²SCAN, and a calculation can end in one that is up to 0.1 eV per atom above the lowest, with another gap and another ranking of the magnetic orders. An order of the 5f electrons can distort a crystal far more here than it really does: in our tests it strained a cubic one by 3.5%.", "The moments on uranium are the spins alone, without the orbital moment, which opposes the spin and is usually as large or larger. The real moments on uranium, and their order, may be quite different, or they may vanish.", "r²SCAN puts the filled 5f levels of uranium too high and the empty ones too low, so the real gap may be much wider than r²SCAN's.", "With spin–orbit coupling a gap in r²SCAN+rVV10 is usually too narrow, so it needn't be nearer the real one than the gap without.", "r²SCAN+rVV10 can choose the wrong magnetic order, or give one to a crystal that really has none."], "caution": "The crystal's structure or ground state is in some doubt; see the notes after the results.", "values": {"is_altermagnet": false, "largest_spin_moment_within_a_sphere_μB": 1.89}, "structure": {"cell": {"a": 7.087, "b": 7.124, "c": 7.577, "alpha": 77.16, "beta": 69.44, "gamma": 60.75}, "sites": [["Tl", "2i", 0.2169, 0.6464, 0.4976], ["U", "1a", 0, 0, 0], ["Sb", "2i", 0.3271, 0.3338, 0.0214], ["S", "2i", 0.0061, 0.3651, 0.7875], ["S", "2i", 0.2126, 0.0464, 0.2116], ["S", "2i", 0.4119, 0.7327, 0.7937]], "relaxed_in": "r²SCAN+rVV10", "starting_structure": "a calculated one from the Alexandria database"}, "ground_state": {"method": "r²SCAN+rVV10", "program": "dft", "energy_above_hull_meV_per_atom": 44, "magnetic_order": "antiferromagnetic", "kind_of_order_is_decided_in_this_method": false}, "notes_on_the_results": {"notes": ["It isn't an altermagnet, since a translation takes one spin's atoms to the other's, which makes the two spins' bands the same at every k-point. None of the orders that were searched is one.", "The remaining notes are on the crystal's structure and ground state.", "The crystal's relaxation began in space group C2/m with 11 atoms in the primitive cell, and didn't keep that symmetry.", "The magnetic order is undecided, since the lowest states are too close to rank with confidence.", "The gap depends on the order: in r²SCAN+rVV10 and on the same k-points, another state, with a net moment of 2.0 μB per formula unit, has a gap that is 0.11 eV narrower."]}}